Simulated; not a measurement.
{"formula": "TbCuW2O8", "space_group": "P-1", "property": "band gap under pressure", "method": {"name": "r²SCAN, from cells of slightly less and more volume with the shape and atoms relaxed, at 0 K", "program": "our DFT code", "known_error": "In our tests of r²SCAN on nine mostly stiff crystals without moments, the gap's dE/d ln V was on average 1.0 eV from the measured one and its dE/dP 7 meV per GPa, though a soft crystal's error per GPa can be many times that; none of those tests used our PAW files with 4f in the core."}, "notes": ["The slopes leave out spin–orbit coupling, which can change them.", "The remaining notes are on the crystal's structure and ground state.", "Tb is calculated as trivalent, with its 4f electrons held in the core, so their moment and levels are left out. Its PAW file is pslibrary's, regenerated with an added f projector that was set by agreement with VASP.", "r²SCAN binds monovalent Cu in oxides too weakly against divalent Cu and the metal, by about 0.1 eV for each Cu atom in our test against measurement. So it makes Cu₂O unstable against CuO and Cu, though the real one is stable. Tb's filled 4f level can really lie above the anions' bands, and narrow the gap greatly.", "r²SCAN puts Cu's and Ag's filled d levels too high, so such a compound's gap is typically 0.8 to 1.5 eV too narrow, and can close.", "The ground state's values with spin–orbit coupling are our DFT code's without it, plus the changes that VASP finds in r²SCAN, since our DFT code can't add it with our PAW files that hold 4f electrons in the core."], "caution": "Some of these results are doubtful; see the notes after them.", "values": {"gap_slope_with_pressure_meV_per_GPa": null, "gap_slope_with_log_volume_eV": null, "least_direct_gap_slope_with_log_volume_eV": null, "hydrostatic_bulk_modulus_GPa": 120}, "structure": {"cell": {"a": 6.981, "b": 7.255, "c": 7.339, "alpha": 114.51, "beta": 115.66, "gamma": 90.69}, "sites": [["Tb", "2i", 0.1757, 0.2849, 0.4507], ["Cu", "2i", 0.2732, 0.6851, 0.0642], ["W", "2i", 0.2526, 0.2962, 0.0196], ["W", "2i", 0.3513, 0.8914, 0.7034], ["O", "2i", 0.0311, 0.3073, 0.0862], ["O", "2i", 0.1345, 0.9833, 0.8007], ["O", "2i", 0.1712, 0.334, 0.7738], ["O", "2i", 0.1799, 0.6325, 0.5562], ["O", "2i", 0.2853, 0.9825, 0.5013], ["O", "2i", 0.3838, 0.1832, 0.2641], ["O", "2i", 0.4515, 0.5446, 0.2442], ["O", "2i", 0.4844, 0.8288, 0.0172]], "relaxed_in": "r²SCAN", "starting_structure": "a measured one from the Crystallography Open Database"}, "ground_state": {"method": "r²SCAN", "program": "our DFT code", "energy_above_hull_meV_per_atom": 22, "band_gap_eV": 1.55, "band_gap_with_spin_orbit_eV": 1.49, "magnetic_order_without_4f_moments": "none"}, "notes_on_the_results": {"notes": ["With 2% less and more volume (steps of 0.02 in ln V), and the shape and atoms relaxed, the pressure changes by +2.46 and −2.35 GPa, which is a bulk modulus of 120 GPa. Each 1% of volume changes a by 0.25%, b by 0.31% and c by 0.43%, and the angles too.", "The r²SCAN gap changes by −21 meV when squeezed and by +4 meV when stretched. Those make no single slope. The squeezed side alone gives a dE/d ln V of 1.07 eV and the stretched side 0.21, and neither counts as a result.", "The least direct gap changes by −11 meV when squeezed and by −5 meV when stretched. Those make no single slope. The squeezed side alone gives a dE/d ln V of 0.53 eV and the stretched side −0.27, and neither counts as a result."]}, "run_times": {"this_property": ["Our DFT code, r²SCAN relaxation in a fixed cell, 11 runs (24 atoms, 150 k-points): from 51 s (4 steps) to 1.8 min (7 steps) on 16 vCPUs (AMD EPYC), summing to 14 min.", "Our DFT code, r²SCAN single point with band energies, 3 runs (24 atoms, 36 k-points): from 10 s (bands at 40 k-points) to 15 s (bands at 86 k-points) on 16 vCPUs (AMD EPYC), summing to 40 s.", "Together these used 3.8 vCPU-hours."]}}